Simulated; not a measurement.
{"formula": "SrCu2BS4", "space_group": "I-42m", "property": "orbital make-up of the electronic states", "method": {"name": "r²SCAN, with Löwdin's projections of the states", "program": "our DFT code", "known_error": "In our tests on 61 crystals, our DFT code and VASP agreed within 0.05 eV on a centre and 1 point on a share nine times in ten, but another choice of orbitals often changes a share by 10 to 60% of itself, and typically moves a centre by 0.1 eV, or by 0.3 for an early metal's d and 0.7 for a metal's p."}, "notes": ["Our DFT code projects the states on free atoms' orbitals, made orthogonal by Löwdin's method, and our own script averages over energy, so counts and shares are approximate.", "A shell's centre is the mean energy of the middle 80% of its filled states, over all its element's atoms, and its marks are the means around their 10% and 90% points. Its count includes its share of the bonds, so a formally empty shell has one too.", "Energies are from the Fermi level, and states are counted down to −12 eV, or −17 for B 2p and S 3p. A shell may have gaps between its marks, so its centre is a mean and needn't be a level. Weight in a distant band can pull a mark far out, and the centre too.", "Densities of states are of both spins, and are converged to about 5%, except beside narrow peaks and in dips. Those at the Fermi level are averaged over about 0.1 eV, so beside a steep edge they take in its tail.", "The rest of the states lies in shells that aren't named, such as most elements' outer s, or in no orbital, as between the atoms. Most metals' empty p shells aren't projected on, so their neighbours' counts and shares take in part of that weight.", "The empty d shell of Sr is projected on for the shares, and not for the counts.", "The d shell of Sr is wide enough to take in part of the neighbours' states, so its weight at the Fermi level can be too high."], "caution": "The crystal's structure or ground state is in some doubt; see the notes after the results.", "values": {"filled_shells": {"Cu 3d": {"electrons_per_atom": 9.7, "centre_eV": -2.28, "lower_mark_eV": -3.8, "upper_mark_eV": -1.1}, "B 2p": {"electrons_per_atom": 2.3, "centre_eV": null, "lower_mark_eV": null, "upper_mark_eV": -2.8}, "S 3p": {"electrons_per_atom": 4.8, "centre_eV": -3.49, "lower_mark_eV": -6.3, "upper_mark_eV": -0.9}}, "states_at_the_fermi_level_per_eV_per_atom": 0.45, "mean_states_per_eV_per_atom_in_ranges_from_the_fermi_level": {"−1.5 to 0 eV": 0.59, "−0.3 to 0 eV": 0.43, "0 to 0.3 eV": 0.35, "0 to 1.5 eV": 0.083}, "shares_at_the_fermi_level_percent": {"S 3p": 54, "Cu 3d": 37, "Sr 4d": 2, "B 2p": 1, "the rest": 5}, "states_at_the_fermi_level_per_eV_per_atom_of_its_element": {"Sr 4d": 0.06, "Cu 3d": 0.67, "B 2p": 0.045, "S 3p": 0.49}}, "structure": {"cell": {"a": 6.08, "c": 7.583}, "sites": [["Sr", "2a", 0, 0, 0], ["Cu", "4d", 0, 0.5, 0.25], ["B", "2b", 0, 0, 0.5], ["S", "8i", 0.1835, 0.1835, 0.3545]], "relaxed_in": "r²SCAN", "starting_structure": "a calculated one from the Alexandria database"}, "ground_state": {"method": "r²SCAN", "program": "our DFT code", "energy_above_hull_meV_per_atom": 25, "magnetic_order": "ferromagnetic", "kind_of_order_is_decided_in_this_method": false}, "notes_on_the_results": {"notes": ["Part of B 2p lies far down, among the s bands, which pull its lower mark down to −13.3 eV, and can pull its centre too, which comes out at −7.53 eV, so neither is given as a value.", "Within 1.5 eV of the Fermi level the density of states, per eV and atom and averaged over about 0.1 eV, is highest (0.91) at −1.30 eV. Within 1.5 eV of the Fermi level it is lowest (0.000) at the upper end of that range.", "The remaining notes are on the crystal's structure and ground state.", "DFT often gives a metal weak moments that the real one lacks, so this one's may not be real."]}, "run_times": {"this_property": ["Our DFT code, r²SCAN single point with density of states, 2 runs (8 atoms, 8×8×8 k-mesh, 15×15×15 k-mesh for the density of states, spin-polarised): 45 to 64 s each on 16 vCPUs (AMD EPYC).", "Of these, the runs added for the analysis of the shells (methods run: r²SCAN) used 12 vCPU-minutes.", "Of these, the runs added for the analysis of the Fermi level (methods run: r²SCAN) used 17 vCPU-minutes.", "A calculation may also rest on runs that weren't added for it."]}}